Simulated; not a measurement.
{"formula": "Ag2Cu2F5", "space_group": "Cm", "property": "magnetic ground state among collinear orders", "method": {"name": "r²SCAN", "program": "dft", "known_error": "On oxides and halides that come out as metals without a U in our tests, it told rightly whether a magnet has a net moment or is an antiferromagnet in 25 of 44, and gave moments to 32 of 38 that have no magnetic order. Its competing phases and elements may have used any of our builds. Put on one zero, their energies agreed within 0.13 meV per atom in nine of ten, but about one magnetic run in fifty ended in another state."}, "notes": ["The moments are spins alone, and a site's is that within a sphere whose radius is about 0.4 of its atom's shortest bond.", "A label such as Cu2 counts that element's sites, in the structure's order.", "Without a U, r²SCAN can turn an insulating oxide or halide with moments into a metal.", "r²SCAN can give a metal moments that are too large, or that the real one lacks, and can choose the wrong order."], "caution": "Some of these results are doubtful; see the notes after them.", "structure": {"cell": {"a": 7.458, "b": 16.388, "c": 5.239, "beta": 132.57}, "sites": [["Ag", "4b", 0, 0.0921, 0], ["Ag", "4b", 0.0452, 0.376, 0.9138], ["Cu", "2a", 0.1058, 0, 0.6503], ["Cu", "2a", 0.5564, 0, 0.3886], ["Cu", "4b", 0.0557, 0.2502, 0.4535], ["F", "2a", 0.3123, 0, 0.4407], ["F", "2a", 0.713, 0, 0.189], ["F", "4b", 0.0873, 0.3845, 0.4244], ["F", "4b", 0.1036, 0.113, 0.6399], ["F", "4b", 0.2989, 0.2178, 0.44], ["F", "4b", 0.3119, 0.2766, -0.0433]], "relaxed_in": "r²SCAN", "starting_structure": "a calculated one from the Alexandria database"}, "values": {"magnetic_order": "ferromagnetic", "kind_of_order_is_decided_in_this_method": false, "net_moment_μB_per_formula_unit": 1.0, "magnetisation_T": 0.099, "site_moments_μB": {"Cu2": 0.45, "Cu3": 0.59, "F1": 0.03, "F2": 0.03, "F3": 0.04, "F5": 0.07, "F6": 0.06}, "spin_polarisation_at_fermi_level_percent": -100, "whole_band_gap_of_the_insulating_spin_eV": 0.77, "list_of_orders": [{"order": "spins opposed in all of the Cu3–Cu3 pairs at 3.73 Å, none at 3.86 Å and none of the Cu2–Cu3 pairs at 4.11 Å", "energy_meV_per_magnetic_atom": -0.2}, {"order": "parallel spins", "energy_meV_per_magnetic_atom": 0}, {"order": "spins opposed in all of the Cu3–Cu3 pairs at 3.73 Å, none at 3.86 Å and all of the Cu2–Cu3 pairs at 4.11 Å", "energy_meV_per_magnetic_atom": 6.6}, {"order": "spins opposed in all of the Cu3–Cu3 pairs at 3.73 Å, all at 3.86 Å and all of the Cu2–Cu3 pairs at 4.11 Å", "energy_meV_per_magnetic_atom": 32}]}, "ground_state": {"method": "r²SCAN", "program": "dft", "energy_above_hull_meV_per_atom": 129}, "notes_on_the_results": {"notes": ["By their coarse meshes of k-points, the list's energies can be several meV off.", "The polarisation is averaged over about 0.1 eV, and is negative since it favours the minority spin.", "The magnetic order is undecided, since the lowest states are too close to rank with confidence. One of them has opposed spins and no net moment, and the values are for another. The pairs that F bridges at over 140° are Cu–F–Cu at 3.73 to 4.11 Å (148 to 168°).", "No state is clearly lower than this one, of those found from 19 collinear starts. The list's distances and energies, per magnetic atom, are from rougher runs with fewer k-points, on the structure relaxed from parallel spins. With the two compared states relaxed and with the full k-points, the best other state lies 0.7 meV per magnetic atom lower. That is so slight that parallel spins are shown by convention. The list leaves out further states, from +6.7 up. The atoms that count as magnetic here are 3/4 of the Cu.", "It is a half-metal, with its gap in the majority spin."]}}